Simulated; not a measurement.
{"formula": "HgGa4As4Se", "space_group": "R3m", "property": "point defect", "of": {"defect": "Se on As's site", "site": ["As", "3a", 0, 0, 0.0503]}, "method": {"name": "HSE06 supercell at one k-point, with the atoms held where r²SCAN+rVV10 left them after a search in PBEsol, and corrected for its size", "program": "VASP 6.6.1, with our DFT code for the band gap and the permittivities, and pydefect 0.10.1 for the correction"}, "notes": ["Charges from +1 to −1 were calculated, in a supercell of 70 atoms whose images lie 10.7 Å apart. There, at one mean-value k-point, away from Γ, VASP relaxed 13 defect structures with PBEsol, and then, with r²SCAN+rVV10, the best at each charge that the defect held. A relaxation stops, often at its first step in the second functional, once it is predicted to gain under 4 meV more in the first or 8 meV in the second, and that gain is counted. One that runs out of steps may have up to 50 meV left. The size correction (after Kumagai and Oba) uses a static permittivity of 14.7 to 15.8 by axis. Of three sites it is on the one that is lowest at a charge of +1, by 0.01 and 0.07 eV in PBEsol. Its other charges were started only there, and on another site its levels may differ. Of the four sites that As has, only three were calculated.", "Only the nearest neighbours are listed, so longer bonds may be left out.", "A shallow level's depth isn't the hybrid's own, since the model takes its mass and permittivity from the study in r²SCAN.", "The remaining notes are on the crystal's structure and ground state.", "Without spin–orbit coupling, a narrow gap in r²SCAN+rVV10 of a compound of Sb, Te, Hg or Tl can be too wide as well as too narrow.", "With spin–orbit coupling a gap in r²SCAN+rVV10 is usually too narrow, so it needn't be nearer the real one than the gap without."], "caution": "Some of these results are doubtful; see the notes after them.", "structure": {"cell": {"a": 4.026, "c": 50.365}, "sites": [["Hg", "3a", 0, 0, 0], ["Ga", "3a", 0, 0, 0.1949], ["Ga", "3a", 0, 0, 0.3992], ["Ga", "3a", 0, 0, 0.5925], ["Ga", "3a", 0, 0, 0.7971], ["As", "3a", 0, 0, 0.0503], ["As", "3a", 0, 0, 0.2436], ["As", "3a", 0, 0, 0.4479], ["As", "3a", 0, 0, 0.8457], ["Se", "3a", 0, 0, 0.6402]], "relaxed_in": "r²SCAN+rVV10", "starting_structure": "a calculated one, made by putting other elements into a structure from the Materials Project or the Crystallography Open Database and relaxing it with the learned potential PET-OMat"}, "values": {"host_band_gap_eV": 0.98, "stable_charges": [1, 0], "transition_levels": [{"charges": "+1/0", "above_valence_band_eV": 0.98, "below_conduction_band_eV": 0.0, "kind": "shallow donor"}]}, "ground_state": {"method": "r²SCAN+rVV10", "program": "our DFT code", "energy_above_hull_meV_per_atom": 17, "magnetic_order": "none"}, "notes_on_the_results": {"notes": ["VASP then ran HSE06 on two of the defect's structures and on the perfect cell, with the atoms held. Those are the states that were stable in r²SCAN or might become so, and the hybrid hasn't tested any other charge. The valence-band top is the perfect cell's highest level, moved by r²SCAN's step from its k-point to the true top, and the gap of 1.0 eV is HSE06's by our DFT code. These values leave out spin–orbit coupling, which narrows the ground state's gap by 0.11 eV.", "As the Fermi level rises through the gap, the defect's charge goes from +1 to 0. (+1/0) is shallow: no deeper state of its electron was found, and a hydrogen-like model with a calculated band mass of 0.067 free-electron masses binds it by under 0.01 eV. No negative state was found to be stable in the gap.", "Counting from the valence-band top, the study from r²SCAN+rVV10's energies, in the same gap, has (+1/0) shallow, under 0.01 eV from the conduction-band bottom by a hydrogen-like model.", "At a charge of +1, it has 3 Ga at 2.52 to 2.55 Å and 1 Hg at 2.80 Å, where As had 3 Ga at 2.45 Å and 1 Hg at 2.53 Å.", "In HSE06 some of the charge is in a band at a charge of 0, so that state is left out.", "At a charge of −1 the extra electrons spread widely from each of the search's usual starting structures that settled in PBEsol, whose conduction band lies too low. So four distorted starting structures were relaxed again at a k-point where that band lies 0.50 eV higher. The lowest structure that kept those electrons localised was relaxed in r²SCAN+rVV10 at the usual k-point, and kept them there too.", "These further numbers aren't settled. A state at a charge of 0 isn't counted, since some of the charge is in a band. If it is counted, then by HSE06's own states, at +1 and 0, (+1/0) lies 0.62 eV inside the conduction band. The energy of so spread an electron depends on the cell. At its one k-point, the perfect crystal's lowest empty level lies 0.88 eV above the conduction-band bottom, and the electron gains up to 0.08 eV by exchange with itself."], "on_the_method": {"known_error": "This sort of defect wasn't checked systematically, but donors' levels deeper than 0.1 eV were 0.3 eV from measured ones on average, and anion vacancies' 0.5 eV."}}, "run_times": {"this_property": ["Our DFT code, r²SCAN single point, 2 runs (10 atoms): 11 s (49 k-points) and 15 s (196 k-points) on 4 vCPUs (AMD EPYC).", "Our DFT code, r²SCAN single point with band energies (10 atoms, 121 k-points, bands at 88 k-points): 20 s on 16 vCPUs (AMD EPYC).", "Our DFT code, r²SCAN single point with band energies (10 atoms, 121 k-points, bands at 3 k-points): 15 s on 4 vCPUs (AMD EPYC).", "Our DFT code, HSE06 single point (10 atoms, 100 k-points): 1.9 min on 16 vCPUs (AMD EPYC).", "Our DFT code, r²SCAN single point with band energies (10 atoms, 100 k-points, bands at 4 k-points): 12 s on 4 vCPUs (AMD EPYC).", "Our DFT code, r²SCAN DFPT Γ-point phonons, permittivity and Born charges with their ground state (10 atoms, 196 k-points, further k-points of its own for the field's response): 3.1 min on 16 vCPUs (AMD EPYC).", "pydefect, finite-size charge corrections, 14 runs: 2 to 3 s each on 4 vCPUs (AMD EPYC), summing to 37 s.", "Its runs, timed or not, include those on the perfect crystal, and the semilocal search for the defect's structures."]}}